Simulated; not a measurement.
{"formula": "ScTaB4", "space_group": "P6/mmm", "property": "plasma frequency and Fermi velocity", "method": {"name": "r²SCAN", "program": "The DFT code and BoltzTraP2 26.3.1", "known_error": "In our tests on 28 metals, its plasma frequencies missed the measured ones by 13% in the median and were mostly too high, most of all in the magnets Fe and FeSn, at 1.7 and 2.6 times the measured."}, "notes": ["BoltzTraP2 interpolated the bands from 1690 irreducible k-points. The sums over the Fermi surface are at 300 K, without spin–orbit coupling. The plasma frequency is Drude's, unscreened. All electrons are taken to have one mean free path λ, which isn't calculated. Correlations that make electrons heavier are left out."], "caution": "The crystal's structure or ground state is in some doubt; see the notes after the results.", "values": {"plasma_frequency_eV": 4.57, "rms_fermi_velocity_1e5_m_per_s": 7.7, "resistivity_times_mean_free_path_1e-16_ohm_m2": 19.0, "lowest_plasma_frequency_eV": 3.76, "highest_plasma_frequency_eV": 4.92, "resistivity_times_mean_free_path_along_best_axis_1e-16_ohm_m2": 16.1, "resistivity_times_mean_free_path_along_worst_axis_1e-16_ohm_m2": 29.7}, "structure": {"cell": {"a": 3.083, "c": 6.876}, "sites": [["Sc", "1a", 0, 0, 0], ["Ta", "1b", 0, 0, 0.5], ["B", "4h", "1/3", "2/3", 0.2559]], "relaxed_in": "r²SCAN", "starting_structure": "a calculated one from the Open Quantum Materials Database"}, "ground_state": {"method": "r²SCAN", "program": "dft", "energy_above_hull_meV_per_atom": 11, "magnetic_order": "none"}, "notes_on_the_results": {"notes": ["The plasma frequency is 4.92 eV in the ab plane and 3.76 along c, with a root mean square of 4.57. On their own k-mesh, these sums have 0.13 states per eV and atom at the Fermi level.", "The resistivity times λ is 16.1 × 10⁻¹⁶ Ω m² in the ab plane and 29.7 along c, with a harmonic mean of 19.0.", "The remaining notes are on the crystal's structure and ground state.", "The crystal lies 11 meV per atom above another structure of this formula, one from Alexandria in space group Immm."]}, "run_times": {"this_property": ["r²SCAN single point with band energies, 5 runs (6 atoms, 1,014 k-points): from 7 s (bands at 108 k-points) to 10 s (bands at 288 k-points) on 4 vCPUs (AMD EPYC), summing to 38 s.", "r²SCAN single point with band energies, 2 runs (6 atoms, 1,014 k-points): 5 s (bands at 728 k-points) and 9 s (bands at 1,690 k-points) on 16 vCPUs (AMD EPYC).", "BoltzTraP2, band interpolation and Boltzmann transport, 4 runs (6 atoms): from 7 s (2 bands, 108 irreducible k-points) to 26 s (3 bands, 1,690 irreducible k-points) on 4 vCPUs (AMD EPYC), summing to 50 s.", "Together these used 9.6 vCPU-minutes."]}}